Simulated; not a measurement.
{"formula": "Rb4AuI2Br", "space_group": "P2/m", "property": "spin–orbit splittings at the band edges", "method": {"name": "r²SCAN with spin–orbit coupling", "program": "dft", "known_error": "In our tests on 11 semiconductors with no atom heavier than tellurium, r²SCAN's split-off energies were typically 5% under the measured ones (in Carrier and Wei, arXiv:cond-mat/0403409), while its gaps are usually too narrow, and its spin splittings have had only one test against measurement (Sakano et al., arXiv:1205.3005)."}, "notes": ["The bands, and so the gap, were made self-consistent with spin–orbit coupling, with no atom moved.", "The crystal has an inversion, which with time reversal keeps every level twofold, so no band's spins are split.", "Coordinates of k are in the reciprocal axes of the conventional cell.", "The remaining notes are on the crystal's structure and ground state.", "In our tests on compounds of Rh, Ir, Pd, Pt or Au with oxygen or a halogen, the gap in r²SCAN+rVV10 was typically 30 to 50% narrower than HSE06's, which may itself be too wide.", "With spin–orbit coupling a gap in r²SCAN+rVV10 is usually too narrow, so it needn't be nearer the real one than the gap without."], "structure": {"cell": {"a": 8.683, "b": 5.002, "c": 8.655, "beta": 109.45}, "sites": [["Rb", "2m", 0.2569, 0, 0.7673], ["Rb", "2n", 0.2459, 0.5, 0.2337], ["Au", "1a", 0, 0, 0], ["I", "1f", 0, 0.5, 0.5], ["I", "1g", 0.5, 0, 0.5], ["Br", "1e", 0.5, 0.5, 0]], "relaxed_in": "r²SCAN+rVV10", "starting_structure": "a calculated one from the Alexandria database"}, "values": {"r²SCAN_gap_without_the_coupling_eV": 3.72, "r²SCAN_gap_with_the_coupling_eV": 3.58, "valence_top_at": "zone-boundary point k = (0, 0, 0.5)", "conduction_bottom_at": "zone-boundary point k = (0, 0.5, 0)", "valence_spin_splitting_meV": 0, "valence_spin_splitting_coefficient_α_eV_Å": 0, "conduction_spin_splitting_meV": 0, "conduction_spin_splitting_coefficient_α_eV_Å": 0}, "ground_state": {"method": "r²SCAN+rVV10", "program": "dft", "energy_above_hull_meV_per_atom": 35, "magnetic_order": "none"}, "notes_on_the_results": {"notes": ["Without the coupling, neither edge is a threefold level that lies clear of the other bands, so no split-off energy is given."]}, "run_times": {"this_property": ["r²SCAN single point, 2 runs (8 atoms): 4 s (32 k-points) and 9 s (120 k-points) on 4 vCPUs (AMD EPYC).", "r²SCAN single point with band energies, 2 runs (8 atoms, 32 k-points): 9 s (bands at 47 k-points) and 13 s (bands at 68 k-points) on 4 vCPUs (AMD EPYC).", "r²SCAN+SOC single point with band energies (8 atoms, 32 k-points, with a search for the band edges over many further k-points): 12 s on 16 vCPUs (Intel Xeon).", "Together these used 5.5 vCPU-minutes."]}}